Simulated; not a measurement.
{"formula": "BaSc2F8", "space_group": "C2/m", "property": "band gap under pressure", "method": {"name": "r²SCAN, from cells of slightly less and more volume with the shape and atoms relaxed, at 0 K", "program": "dft", "known_error": "In our tests of r²SCAN on nine mostly stiff crystals without moments, the gap's dE/d ln V was on average 1.0 eV from the measured one and its dE/dP 7 meV per GPa, though a soft crystal's error per GPa can be many times that."}, "notes": ["The remaining notes are on the crystal's structure and ground state.", "The gap of a halide in r²SCAN is typically 25 to 35% too narrow, by our tests."], "structure": {"cell": {"a": 6.61, "b": 10.093, "c": 4.097, "beta": 98.14}, "sites": [["Ba", "2a", 0, 0, 0], ["Sc", "4h", 0, 0.3265, 0.5], ["F", "4g", 0, 0.2697, 0], ["F", "4i", 0.4043, 0, 0.2348], ["F", "8j", 0.1893, 0.1429, 0.5566]], "relaxed_in": "r²SCAN", "starting_structure": "a calculated one from the Alexandria database"}, "values": {"gap_slope_with_pressure_meV_per_GPa": 27.2, "gap_slope_with_log_volume_eV": -2.93, "least_direct_gap_slope_with_log_volume_eV": -2.93, "hydrostatic_bulk_modulus_GPa": 108}, "ground_state": {"method": "r²SCAN", "program": "dft", "energy_above_hull_meV_per_atom": 16, "band_gap_eV": 6.2, "magnetic_order": "none"}, "notes_on_the_results": {"notes": ["With 2% less and more volume (steps of 0.02 in ln V), and the shape and atoms relaxed, the pressure changes by +2.26 and −2.06 GPa, which is a bulk modulus of 108 GPa. Each 1% of volume changes a by 0.28%, b by 0.36% and c by 0.33%, and the angles too.", "The r²SCAN gap changes by +58 meV when squeezed and by −59 meV when stretched, so dE/d ln V is −2.93 eV and dE/dP is 27.2 meV per GPa.", "The gap stays direct, so the least direct gap has nearly the same slope."]}, "run_times": {"this_property": ["r²SCAN relaxation in a fixed cell, 7 runs (11 atoms, 288 k-points): from 12 s (2 steps) to 15 s (4 steps) on 16 vCPUs (AMD EPYC), summing to 88 s.", "r²SCAN single point with band energies, 3 runs (11 atoms, 80 k-points, bands at 66 k-points): 11 s each on 4 vCPUs (AMD EPYC), summing to 33 s.", "Together these used 26 vCPU-minutes."]}}